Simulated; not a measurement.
{"property": "adsorption energy", "adsorbate": "pyridine", "adsorbate_name": "pyridine", "adsorbate_formula": "C5H5N", "surface": "bare TiN(100)", "series": ["Adsorption of aromatic rings on bare TiN(100), changing the ring", "Adsorption of pyridine on the bare (100) faces of cubic nitrides and carbides, changing the compound", "Adsorption of pyridine on the metals, nitrides and oxides that meet in selective deposition, changing the surface"], "definition": "The energy of the slab with one adsorbate, less those of the relaxed clean slab and the free adsorbate, so that a negative one means binding. It has no zero-point, thermal or spin–orbit term.", "method": "Plane-wave PAW DFT, with a dipole correction and Gaussian smearing of 0.2 eV, extrapolated to none. r²SCAN+rVV10 relaxed the slabs at a cutoff of 570 eV with a shifted 2×2 mesh, and their energies are single points with a Γ-centred 3×3 mesh. rev-vdW-DF2 and vdW-DF2 each relaxed the lowest structure and its references again, with no search of its own (so a looser form may be lower in it) and with the slab scaled to its own lattice, at 510 eV (570 for vdW-DF2). The free adsorbate is in a box, at Γ with 0.01 eV of smearing, relaxed from a conformer that the learned potential OrbMol chose. The DFT code's cutoffs are the middle of a smooth edge, and its single points have its search for lower electronic states. The slab's runs have no spin.", "slab": "The slab was cut from the bulk crystal, with 4 atomic layers. The lowest 2 are held at the bulk's places. Its cell has 52 Ti and 52 N, and one adsorbate on one side, which is 0.86 per nm².", "search": "The learned potential PET-MAD with D3 and another learned potential proposed poses from 240 starts and 64 further moves. DFT took a few steps in 10 trials, and went on to relax 4. The search was for the whole molecule, and didn't look for its reactions, whose products may lie much lower. Starts were put in contact, so a barrier may lie between the gas and a structure here.", "known_errors": "Against 5 measured energies of small molecules on RuO₂, IrO₂ and TiN, r²SCAN+rVV10 failed our check. It missed them by 0.47 eV on average (41% of their mean), mostly binding too strongly. The other methods' errors in the energies were 31% in rev-vdW-DF2, 17% in vdW-DF2 and 36% in RPBE. Against the RPA on its own structures, on Cu, Ru, Mo and TiN, r²SCAN+rVV10 bound molecules more strongly by 0.42 eV on average (44%, in 38 cases), and atoms and radicals by 0.45 eV (12%, in 17). rev-vdW-DF2 did so by 21% and 13%. In 70 random cases, two searches that were at least as thorough as this one differed by over 0.05 eV in five (by up to 1.2 eV, or about 50%), and in a sixth only one of them found a minimum with the molecule whole. So a lower structure is missed in a few per cent or more. In 25 cases, 1.3 to 2 times the area moved the energy by 0.02 eV on average (1%), and 0.19 at most. On ten metallic faces two more held layers moved CO's and O's energies by 0.06 eV on average (2%), and by 0.13 at most. ", "adsorption_energy_eV": {"r²SCAN+rVV10": -1.34, "rev-vdW-DF2": -0.93, "vdW-DF2": -0.48}, "agreement": "The 3 functionals agree on the sign. They span 0.86 eV, or 64% of r²SCAN+rVV10's value.", "log10_of_the_desorption_rate_per_s": {"about": "Only an estimate, which takes the binding energy for the barrier. Its prefactor of 1e16 per second is assumed, and could be off by two or three powers of ten. Each 0.1 eV of error in the energy is about another, and r²SCAN+rVV10 mostly binds too strongly, so the true rate is probably higher, and may lie outside the range. A reaction may come first.", "150 °C": {"r²SCAN+rVV10": 0, "range_over_the_functionals": [0, 10]}, "300 °C": {"r²SCAN+rVV10": 4, "range_over_the_functionals": [4, 12]}}, "in_r²SCAN+rVV10": {"geometry": {"about": "A bond here is a distance within 0.4 Å of the sum of two covalent radii, or 0.3 Å with H.", "binding": "Its N is bonded to 1 Ti of the surface; 5 of its C are each bonded to 1 Ti of the surface.", "bonds_to_the_surface": {"adsorbate N (which had bonds to 2 C) to surface Ti (which had 5 N among its neighbours)": {"ang": [2.07], "bond_index_ICOBI": [0.64]}, "adsorbate C (which had bonds to 2 C and 1 H) to surface Ti (which had 5 N among its neighbours)": {"ang": [2.26, 2.74, 2.74], "bond_index_ICOBI": [0.53, 0.13, 0.13]}, "adsorbate C (which had bonds to 1 C, 1 H and 1 N) to surface Ti (which had 5 N among its neighbours)": {"ang": [2.68, 2.68], "bond_index_ICOBI": [0.13, 0.13]}}, "height_of_its_lowest_N_over_the_outermost_N_and_Ti_ang": 2.11, "its_most_changed_bonds_free_and_adsorbed_ang": {"C–C": [[1.388, 1.477], [1.388, 1.476], [1.389, 1.364], [1.389, 1.365]], "C–N": [[1.334, 1.407], [1.334, 1.406]], "C–H": [[1.083, 1.093], [1.083, 1.086], [1.083, 1.086], [1.086, 1.085]]}, "largest_move_in_the_slab_but_for_H_ang": {"Ti": 0.24}, "shortest_distance_to_its_periodic_images_ang": 6.4}, "parts_of_the_energy_eV": {"straining_the_slab": 1.18, "straining_the_adsorbate": 1.52, "between_its_periodic_images_without_the_slab": 0.0, "joining_the_two_in_those_shapes": -4.04}, "rVV10's_term_within_the_whole_eV": -0.54, "bader_charges_e": {"net_on_the_adsorbate's_atoms": -1.06, "at_its_closest_bonds_before_and_after": {"adsorbate N (which had bonds to 2 C)": [-1.24, -1.21], "adsorbate C (which had bonds to 1 C, 1 H and 1 N)": [0.58, 0.28], "adsorbate C (which had bonds to 2 C and 1 H)": [-0.01, -0.25], "surface Ti (which had 5 N among its neighbours)": [1.84, 1.97]}}, "dipole_of_the_free_adsorbate_debye": 2.27, "work_function_clean_and_covered_eV": [2.78, 3.24], "d_band_centre_of_the_clean_site_from_the_fermi_level_eV": {"Ti": 0.83}, "other_relaxed_structures": [{"binding": "Its N is bonded to 1 Ti of the surface.", "closest_bonds": ["adsorbate N (which had bonds to 2 C) to surface Ti (which had 5 N among its neighbours), 2.24 Å"], "energy_from_the_same_zero_eV": -1.18}], "structure": {"about": "In Å, from the slab's nearest atom, with z along the outward normal.", "cell_ang": [[10.77, 0.0, 0.0], [0.0, 10.77, 0.0], [0.0, 0.0, 27.0]], "adsorbate": ["C 0.70 -3.52 2.14", "C -0.64 -2.94 2.34", "C -0.87 -1.60 2.24", "N 0.13 -0.65 1.96", "C 1.42 -1.15 2.24", "C 1.72 -2.47 2.34", "H 0.88 -4.42 2.73", "H -1.46 -3.58 2.67", "H -1.85 -1.19 2.47", "H 2.17 -0.39 2.46", "H 2.72 -2.75 2.67"], "nearest_atoms_of_the_slab": ["Ti 0.00 0.00 0.00", "Ti 0.83 -4.13 -0.03", "N 0.42 -2.09 -0.28", "Ti 2.48 -1.67 -0.16", "Ti -1.65 -2.49 -0.16", "N 2.08 0.44 -0.12", "N -2.09 -0.40 -0.12", "N 2.92 -3.75 -0.12", "N -1.25 -4.58 -0.12", "N 1.24 -6.21 -0.09", "N -0.42 2.07 -0.10", "Ti 4.15 0.83 -0.25", "Ti -4.15 -0.83 -0.24", "N 4.55 -1.24 -0.08", "N -3.73 -2.90 -0.08", "Ti 4.98 -3.31 -0.24", "Ti -3.32 -4.97 -0.24"]}}, "as_the_other_functionals_relaxed_it": {"rev-vdW-DF2": {"lattice_longer_by_percent": 0.1, "binding": "Its N is bonded to 1 Ti of the surface; 4 of its C are each bonded to 1 Ti of the surface.", "bond_from_its_N_to_Ti_ang": 2.08}, "vdW-DF2": {"lattice_longer_by_percent": 2.5, "binding": "Its N is bonded to 1 Ti of the surface; 1 of its C is bonded to 1 Ti of the surface.", "bond_from_its_N_to_Ti_ang": 2.11}}, "orbital_levels_from_the_vacuum_eV": {"about": "An empty level within 1.2 eV of the vacuum is left out.", "r²SCAN+rVV10": {"free_adsorbate": {"highest_filled": -6.22, "lowest_empty": -1.66}}}, "runs_below": "They are those on the slab with its adsorbate, and any that ran out of memory. The references' had like inputs, and are left out with their warnings. The first steps were stopped after six on purpose, which the DFT code can call a failure.", "run_times": ["relaxations with a learned potential, and not DFT (115 atoms): 29 s on one shared H100.", "search for poses with the learned potential PET-MAD-S 1.6.0 and D3 (115 atoms): 1,205 s on 16 vCPUs (Intel Xeon).", "r²SCAN+rVV10 first steps from several poses in the DFT code, 3 runs (115 atoms): 487 to 856 s each on 8 vCPUs (AMD EPYC).", "r²SCAN+rVV10 relaxation, 3 runs (115 atoms): 103 to 904 s each on 8 vCPUs (AMD EPYC, Intel Xeon).", "r²SCAN+rVV10 single point, 2 runs (115 atoms): 169 to 533 s each on 16 vCPUs (AMD EPYC).", "run in the DFT code that needed more memory: 362 s on 8 vCPUs (AMD EPYC).", "rev-vdW-DF2 relaxation (115 atoms): 142 s on 8 vCPUs (AMD EPYC).", "rev-vdW-DF2 single point (115 atoms): 82 s on 16 vCPUs (AMD EPYC).", "vdW-DF2 relaxation (115 atoms): 215 s on 8 vCPUs (AMD EPYC).", "vdW-DF2 single point (115 atoms): 106 s on 16 vCPUs (AMD EPYC)."]}